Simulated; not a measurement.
{"formula": "Mg2MnPt9", "space_group": "P4/mmm", "property": "magnetic ground state among collinear orders", "method": {"name": "r²SCAN", "program": "dft", "known_error": "On metals of V to Ni other than oxides and halides in our tests, it told rightly whether a magnet has a net moment or is an antiferromagnet in 82 of 96, made strong magnets' net moments 14% too large on average, and gave moments to 13 of 22 that have no magnetic order. Its competing phases and elements may have used any of our builds. Put on one zero, their energies agreed within 0.13 meV per atom in nine of ten, but about one magnetic run in fifty ended in another state."}, "notes": ["The moments are spins alone, and a site's is that within a sphere whose radius is about 0.4 of its atom's shortest bond.", "A label such as Pt1 counts that element's sites, in the structure's order.", "The values with spin–orbit coupling rest on a further run, with no atom moved and the spins started along c. All the others leave it out.", "The polarisation is averaged over about 0.1 eV.", "Moments that are too large can reverse the polarisation's sign, as they do in iron.", "In our tests r²SCAN made most magnetic metals' net moments too large, a few by over half. A weak moment can be several times too large, and even a large one may not be real."], "caution": "Some of these results are doubtful; see the notes after them.", "structure": {"cell": {"a": 3.921, "c": 11.768}, "sites": [["Mg", "2g", 0, 0, 0.3334], ["Mn", "1a", 0, 0, 0], ["Pt", "1c", 0.5, 0.5, 0], ["Pt", "2e", 0, 0.5, 0.5], ["Pt", "2h", 0.5, 0.5, 0.3326], ["Pt", "4i", 0, 0.5, 0.1649]], "relaxed_in": "r²SCAN", "starting_structure": "a calculated one from the Alexandria database"}, "values": {"magnetic_order": "ferromagnetic", "kind_of_order_is_decided_in_this_method": false, "net_moment_μB_per_formula_unit": 4.15, "magnetisation_T": 0.27, "site_moments_μB": {"Mn": 4.04, "Pt1": 0.13, "Pt2": -0.04, "Pt4": 0.07}, "spin_polarisation_at_fermi_level_percent": 5, "with_spin_orbit": {"sizes_of_spin_moments_μB": {"Mn": 4.03}, "net_spin_moment_μB_per_formula_unit": 4.03}, "without_it_on_the_same_k_points": {"sizes_of_spin_moments_μB": {"Mn": 4.05}, "net_spin_moment_μB_per_formula_unit": 4.08}, "list_of_orders": [{"order": "spins opposed in none of the Mn–Mn pairs at 3.92 Å and all at 11.77 Å", "energy_meV_per_magnetic_atom": -5.5}, {"order": "parallel spins", "energy_meV_per_magnetic_atom": 0}, {"order": "spins opposed in 1/4 of the Mn–Mn pairs at 3.92 Å and none at 11.77 Å", "energy_meV_per_magnetic_atom": 23}, {"order": "spins opposed in half of the Mn–Mn pairs at 3.92 Å and all at 11.77 Å", "energy_meV_per_magnetic_atom": 37}, {"order": "spins opposed in all of the Mn–Mn pairs at 3.92 Å and none at 11.77 Å", "energy_meV_per_magnetic_atom": 117}]}, "ground_state": {"method": "r²SCAN", "program": "dft", "energy_above_hull_meV_per_atom": 0}, "notes_on_the_results": {"notes": ["By their coarse meshes of k-points, the list's energies can be several meV off.", "The magnetic order is undecided, since the lowest states are too close to rank with confidence. One of them has opposed spins and no net moment, and the values are for another.", "This is the lowest state found from seven collinear starts. The list's distances and energies, per Mn, are from rougher runs with fewer k-points, on the structure relaxed from parallel spins. With the full k-points, and relaxed only where that promised a gain, the best other state lies 0.7 meV per Mn higher. The list leaves out further states, from +37 up."]}}